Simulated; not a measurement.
{"material": "amorphous Ba₀.₉Ga₀.₁O₁.₀₅ on 4H-SiC", "family": "amorphous insulators on GaN and silicon carbide", "design": {"channel": "4H-SiC", "host": "Ba", "guest": "Ga", "share": 0.1, "nitrogen": 0}, "what": "one cell of amorphous Ba₀.₉Ga₀.₁O₁.₀₅", "formula": "Ba41Ga4O47", "method": "Quenched from the melt with the learned potential PET-MAD, which also gave the vibrations, and relaxed with its cell in r²SCAN (our DFT code). The gap with vibrations is from one snapshot, so its difference from the gap at rest is noisy. A gap is at Γ. It passes over one filled level for every 20 anions, and up to as many empty ones that are spread over fewer than ten atoms. Our DFT code is version 0.2.0, and VASP is version 6.6.1, in our patched build r10. PET-MAD gives forces in two ways, as the gradient of its energy and by a quicker direct prediction, which needn't agree with it. This cell was quenched with the gradient, and the glasses in the method's own check against measurements with the direct forces. The optical permittivity is from r²SCAN in VASP.", "check_against_measurements": {"summary": "Barriers for holes were compared with 18 photoemission values from three groups, mostly of simple oxides on GaN. A change of insulator within one group's values was 0.63 eV off, against 1.03 eV for predicting no change, but among the metal oxides alone it was hardly better than predicting no change. Barriers for electrons failed the same check (1.6 eV off, no better than no change), and oxynitrides, the interface's own dipole and the other properties are unchecked.", "properties": {"barrier for holes": {"bar": "missed, with an error in a change of 0.63 eV, where 0.5 was allowed and predicting no change gives 1.03", "least_change_taken_as_resolved": "0.65 eV"}}, "failed": {"barrier for electrons": "an error in a change of 1.63 eV, against a bar of 0.50 and 1.60 for predicting no change"}}, "known_limit": "Against 12 measured cases on GaN and SiC, ten of this method's conduction edges were within about 0.8 eV, as often high as low. MgO's was about 3 eV too low, and that of an oxide of Al and Ti 1.5 eV too high. So a change in the barrier for electrons between insulators was no better than predicting none.", "caveats": ["By our own rule, a cell is partly crystallised if its cations' strongest Bragg peak is over half a perfect crystal's. Glassy ones have 0.15 to 0.4 of it, and some lie between.", "The hybrid's gaps of these glasses can miss those of real films by about 2 eV either way. Silica's is 9.9 eV against a measured 8.9 (Afanas'ev and Stesmans, 2000), and MgO's barriers on GaN are 2.3 eV for holes and 0.1 for electrons, against a measured 1.2 and 2.8 (Supardan and colleagues, 2019)."], "quench_ps": 13.8, "partly_crystallised": false, "density_g_cm3": 5.193, "optical_permittivity_zz": 3.586, "gap_ev": {"r2scan": 2.229, "hse06": 3.047, "dielectric_dependent_pbe0": 3.988, "dielectric_dependent_pbe0_with_vibrations": 3.764}, "cations": {"Ba": {"anions_around": 4.902, "median_bond_angstrom": 2.664}, "Ga": {"anions_around": 4.0, "median_bond_angstrom": 1.859}}, "largest_force_left_ev_angstrom": 0.036, "structure_from_learned_potential": {"lattice_angstrom": [[12.976, 0.0, 0.0], [0.0, 12.976, 0.0], [0.0, 0.0, 12.976]], "sites_fractional": [["O", 0.8833, 0.1912, 0.0081], ["Ba", 0.4762, 0.6479, 0.6609], ["O", 0.8012, 0.9282, 0.1522], ["O", 0.6826, 0.4595, 0.3561], ["O", 0.5247, 0.0082, 0.6086], ["Ba", 0.6583, 0.3091, 0.2268], ["O", 0.3941, 0.8082, 0.746], ["Ba", 0.7756, 0.6777, 0.7329], ["Ba", 0.5919, 0.3627, 0.5272], ["Ba", 0.1396, 0.2801, 0.9535], ["O", 0.554, 0.1264, 0.1678], ["O", 0.6037, 0.255, 0.9612], ["Ba", 0.5362, 0.9409, 0.7982], ["Ba", 0.3136, 0.8021, 0.9078], ["Ba", 0.7992, 0.8219, 0.5031], ["O", 0.019, 0.3933, 0.8282], ["O", 0.3974, 0.9341, 0.312], ["Ba", 0.5875, 0.62, 0.3995], ["Ga", 0.0024, 0.7937, 0.7889], ["Ba", 0.376, 0.5172, 0.0049], ["Ba", 0.7722, 0.7634, 0.9924], ["Ga", 0.7407, 0.8292, 0.2418], ["O", 0.1254, 0.8774, 0.1363], ["O", 0.9667, 0.6632, 0.8376], ["O", 0.7042, 0.8331, 0.8246], ["Ba", 0.9996, 0.0628, 0.5417], ["O", 0.2588, 0.1407, 0.2777], ["O", 0.8499, 0.2313, 0.2363], ["Ba", 0.8644, 0.2564, 0.8233], ["O", 0.2059, 0.0006, 0.5845], ["Ba", 0.0069, 0.8355, 0.2824], ["Ba", 0.086, 0.3125, 0.6529], ["Ba", 0.6664, 0.1263, 0.5892], ["O", 0.6701, 0.2129, 0.4072], ["O", 0.6638, 0.901, 0.3394], ["O", 0.327, 0.3447, 0.9571], ["Ba", 0.5287, 0.92, 0.1691], ["Ga", 0.6054, 0.2088, 0.8238], ["Ba", 0.5175, 0.8766, 0.4752], ["O", 0.0111, 0.2457, 0.4763], ["O", 0.4259, 0.2596, 0.5112], ["Ba", 0.1359, 0.5619, 0.7936], ["O", 0.0287, 0.3328, 0.1208], ["O", 0.9301, 0.8131, 0.6676], ["Ba", 0.708, 0.1022, 0.0351], ["O", 0.9612, 0.5017, 0.3414], ["Ba", 0.8342, 0.9716, 0.7578], ["O", 0.6603, 0.742, 0.1626], ["O", 0.649, 0.7085, 0.562], ["O", 0.1803, 0.4892, 0.614], ["O", 0.6982, 0.1003, 0.8245], ["Ba", 0.0902, 0.5034, 0.1974], ["Ba", 0.8094, 0.575, 0.2285], ["O", 0.9595, 0.6276, 0.108], ["O", 0.3853, 0.7367, 0.4952], ["O", 0.4717, 0.1665, 0.8016], ["O", 0.2224, 0.2224, 0.75], ["Ba", 0.2629, 0.0051, 0.1247], ["Ba", 0.215, 0.9789, 0.3909], ["O", 0.8306, 0.752, 0.3222], ["O", 0.6534, 0.3116, 0.7362], ["Ba", 0.3019, 0.7168, 0.3302], ["Ba", 0.3616, 0.1196, 0.6317], ["Ba", 0.7914, 0.0642, 0.3336], ["O", 0.2268, 0.6189, 0.9695], ["Ba", 0.2377, 0.8114, 0.6127], ["Ba", 0.4268, 0.1723, 0.9996], ["O", 0.4207, 0.9538, 0.998], ["Ba", 0.446, 0.1417, 0.3387], ["O", 0.8095, 0.0125, 0.5379], ["Ba", 0.0746, 0.2074, 0.2908], ["Ba", 0.3773, 0.3473, 0.7662], ["Ba", 0.8617, 0.3509, 0.4079], ["O", 0.4772, 0.5099, 0.5114], ["Ba", 0.9835, 0.0133, 0.0507], ["Ga", 0.8916, 0.2921, 0.1127], ["O", 0.1522, 0.088, 0.9874], ["O", 0.7963, 0.3979, 0.0934], ["O", 0.9737, 0.1297, 0.7392], ["O", 0.0117, 0.0247, 0.3383], ["Ba", 0.1385, 0.0417, 0.7944], ["O", 0.2143, 0.5444, 0.3449], ["O", 0.9625, 0.8904, 0.8931], ["O", 0.4568, 0.5194, 0.8327], ["Ba", 0.6272, 0.4449, 0.8973], ["Ba", 0.0768, 0.7401, 0.0106], ["Ba", 0.9101, 0.5056, 0.9602], ["O", 0.7463, 0.5881, 0.9], ["Ba", 0.0741, 0.5944, 0.4707], ["O", 0.1431, 0.7781, 0.4146], ["O", 0.1455, 0.7974, 0.7933], ["Ba", 0.3106, 0.4279, 0.4731]]}, "structure_after_r2scan": {"lattice_angstrom": [[12.999, 0.024, -0.282], [0.024, 13.123, -0.02], [-0.282, -0.02, 12.493]], "sites_fractional": [["O", 0.8838, 0.1881, 0.998], ["Ba", 0.4658, 0.6431, 0.647], ["O", 0.7913, 0.9246, 0.1523], ["O", 0.6807, 0.4614, 0.3409], ["O", 0.512, 0.0205, 0.5908], ["Ba", 0.6484, 0.3079, 0.2104], ["O", 0.4055, 0.8112, 0.7386], ["Ba", 0.7692, 0.6905, 0.7341], ["Ba", 0.5972, 0.3708, 0.5222], ["Ba", 0.1372, 0.2811, 0.9572], ["O", 0.5567, 0.116, 0.1642], ["O", 0.6025, 0.2626, 0.9726], ["Ba", 0.5351, 0.95, 0.7939], ["Ba", 0.3484, 0.7669, 0.9032], ["Ba", 0.7964, 0.8279, 0.5098], ["O", 0.0145, 0.3961, 0.8181], ["O", 0.4033, 0.9282, 0.306], ["Ba", 0.5889, 0.6226, 0.3834], ["Ga", 0.0112, 0.7973, 0.7913], ["Ba", 0.3521, 0.5071, 0.0429], ["Ba", 0.7845, 0.7712, 0.0003], ["Ga", 0.7395, 0.8265, 0.2478], ["O", 0.1789, 0.8366, 0.1745], ["O", 0.9646, 0.6681, 0.8249], ["O", 0.7095, 0.8513, 0.8261], ["Ba", 0.9997, 0.0555, 0.5374], ["O", 0.2693, 0.1321, 0.2862], ["O", 0.8306, 0.2259, 0.2178], ["Ba", 0.8606, 0.2643, 0.8135], ["O", 0.1988, 0.0054, 0.5852], ["Ba", 0.0062, 0.8223, 0.2758], ["Ba", 0.09, 0.3026, 0.6526], ["Ba", 0.6595, 0.1314, 0.5899], ["O", 0.6707, 0.2184, 0.4011], ["O", 0.6642, 0.8998, 0.3448], ["O", 0.328, 0.3402, 0.9765], ["Ba", 0.533, 0.9138, 0.1628], ["Ga", 0.6042, 0.2262, 0.8268], ["Ba", 0.5123, 0.8687, 0.4781], ["O", 0.0105, 0.2377, 0.4678], ["O", 0.4356, 0.2653, 0.5079], ["Ba", 0.1372, 0.5576, 0.7961], ["O", 0.0228, 0.3269, 0.126], ["O", 0.9465, 0.8401, 0.6659], ["Ba", 0.709, 0.1006, 0.0324], ["O", 0.9576, 0.5025, 0.3467], ["Ba", 0.8437, 0.9835, 0.7673], ["O", 0.6583, 0.7361, 0.168], ["O", 0.6417, 0.7072, 0.5605], ["O", 0.2153, 0.4626, 0.6332], ["O", 0.6984, 0.1189, 0.8158], ["Ba", 0.0793, 0.5058, 0.1858], ["Ba", 0.8079, 0.5762, 0.2257], ["O", 0.9493, 0.657, 0.1061], ["O", 0.3713, 0.7396, 0.4967], ["O", 0.4735, 0.178, 0.7971], ["O", 0.2263, 0.2186, 0.7687], ["Ba", 0.2751, 0.9908, 0.1236], ["Ba", 0.2198, 0.9707, 0.3823], ["O", 0.8329, 0.7512, 0.3311], ["O", 0.647, 0.3357, 0.7463], ["Ba", 0.287, 0.7161, 0.3185], ["Ba", 0.3558, 0.1313, 0.6276], ["Ba", 0.7825, 0.0663, 0.33], ["O", 0.179, 0.5657, 0.9993], ["Ba", 0.229, 0.8165, 0.6134], ["Ba", 0.4246, 0.1707, 0.9956], ["O", 0.4196, 0.9392, 0.9823], ["Ba", 0.4596, 0.1301, 0.3475], ["O", 0.8045, 0.0179, 0.5402], ["Ba", 0.0894, 0.2051, 0.2861], ["Ba", 0.365, 0.3646, 0.7753], ["Ba", 0.862, 0.3434, 0.3942], ["O", 0.4773, 0.5123, 0.4908], ["Ba", 0.9826, 0.0269, 0.0715], ["Ga", 0.8856, 0.2931, 0.1022], ["O", 0.1474, 0.089, 0.0046], ["O", 0.8003, 0.4052, 0.0763], ["O", 0.9812, 0.1358, 0.7334], ["O", 0.0233, 0.0206, 0.3012], ["Ba", 0.1422, 0.0393, 0.8041], ["O", 0.2101, 0.5378, 0.3319], ["O", 0.9775, 0.8897, 0.9047], ["O", 0.4254, 0.5461, 0.8689], ["Ba", 0.6182, 0.4611, 0.9171], ["Ba", 0.0943, 0.7435, 0.017], ["Ba", 0.9148, 0.5188, 0.9498], ["O", 0.7418, 0.5948, 0.8961], ["Ba", 0.0827, 0.5832, 0.4732], ["O", 0.1307, 0.7642, 0.4225], ["O", 0.1561, 0.7821, 0.8062], ["Ba", 0.3151, 0.419, 0.4621]]}, "run_times": ["r²SCAN and HSE06 on the channel's crystal in our DFT code (8 atoms): 8 s on 16 vCPUs (Intel Xeon).", "melt and quench of the insulator on the channel with PET-MAD, 10 runs (264 atoms): 776 to 1,797 s each on 16 vCPUs (AMD EPYC, Intel Xeon).", "r²SCAN relaxation of the stack in our DFT code, 10 runs (360 atoms): 329 to 662 s each on 16 vCPUs (Intel Xeon).", "melt, quench and vibrations of the glass with PET-MAD, on its energy's gradient, 6 runs (92 atoms): 2,334 to 3,340 s each on 4 vCPUs (AMD EPYC).", "r²SCAN relaxation of the glass in our DFT code, 6 runs (92 atoms): 345 to 760 s each on 16 vCPUs (AMD EPYC, Intel Xeon).", "levels of the glass in our DFT code, once with HSE06 and twice with dielectric-dependent PBE0, 6 runs (92 atoms): 337 to 489 s each on 16 vCPUs (AMD EPYC)."]}